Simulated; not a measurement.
{"formula": "CaFe6Al6", "space_group": "Immm", "property": "orbital make-up of the electronic states", "method": {"name": "r²SCAN, with Löwdin's projections of the states", "program": "our DFT code", "known_error": "In our tests on 61 crystals, our DFT code and VASP agreed within 0.05 eV on a centre and 1 point on a share nine times in ten, but another choice of orbitals often changes a share by 10 to 60% of itself, and typically moves a centre by 0.1 eV, or by 0.3 for an early metal's d and 0.7 for a metal's p."}, "notes": ["Our DFT code projects the states on free atoms' orbitals, made orthogonal by Löwdin's method, and our own script averages over energy, so counts and shares are approximate.", "A shell's centre is the mean energy of the middle 80% of its filled states, over all its element's atoms, and its marks are the means around their 10% and 90% points. Its count includes its share of the bonds, so a formally empty shell has one too.", "Energies are from the Fermi level, and states are counted down to −12 eV, or −17 for Al 3p. A shell may have gaps between its marks, so its centre is a mean and needn't be a level. Weight in a distant band can pull a mark far out, and the centre too.", "Densities of states are of both spins, and are converged to about 5%, except beside narrow peaks and in dips. Those at the Fermi level are averaged over about 0.1 eV, so beside a steep edge they take in its tail.", "The rest of the states lies in shells that aren't named, such as most elements' outer s, or in no orbital, as between the atoms. Most metals' empty p shells aren't projected on, so their neighbours' counts and shares take in part of that weight.", "The empty d shell of Ca is projected on for the shares, and not for the counts.", "The d shell of Ca is wide enough to take in part of the neighbours' states, so its weight at the Fermi level can be too high.", "The remaining notes are on the crystal's structure and ground state.", "r²SCAN puts the magnetic metals Cr, Fe and Co too low in energy beside many of their compounds, so one that has been made can seem unstable, most of all where that element is among its competing phases.", "r²SCAN can give a metal moments that are too large, or that the real one lacks, and can choose the wrong order."], "values": {"filled_shells": {"Fe 3d": {"electrons_per_atom": 6.8, "centre_eV": -2.28, "lower_mark_eV": -4.1, "upper_mark_eV": -0.7}, "Al 3p": {"electrons_per_atom": 2.4, "centre_eV": -3.28, "lower_mark_eV": -7.2, "upper_mark_eV": -0.7}}, "states_at_the_fermi_level_per_eV_per_atom": 0.45, "mean_states_per_eV_per_atom_in_ranges_from_the_fermi_level": {"−1.5 to 0 eV": 0.85, "−0.3 to 0 eV": 0.55, "0 to 0.3 eV": 0.42, "0 to 1.5 eV": 0.49}, "shares_at_the_fermi_level_percent": {"Fe 3d": 60, "Al 3p": 24, "Ca 3d": 6, "the rest": 10}, "states_at_the_fermi_level_per_eV_per_atom_of_its_element": {"Ca 3d": 0.37, "Fe 3d": 0.58, "Al 3p": 0.24}}, "structure": {"cell": {"a": 4.977, "b": 8.593, "c": 8.639}, "sites": [["Ca", "2a", 0, 0, 0], ["Fe", "4h", 0, 0.2571, 0.5], ["Fe", "8k", 0.25, 0.25, 0.25], ["Al", "4g", 0, 0.3339, 0], ["Al", "4i", 0, 0, 0.3461], ["Al", "4j", 0.5, 0, 0.1931]], "relaxed_in": "r²SCAN", "starting_structure": "a calculated one from the Alexandria database"}, "ground_state": {"method": "r²SCAN", "program": "our DFT code", "energy_above_hull_meV_per_atom": 31, "magnetic_order": "ferromagnetic"}, "notes_on_the_results": {"notes": ["Within 1.5 eV of the Fermi level the density of states, per eV and atom and averaged over about 0.1 eV, is highest (1.32) at the lower end of that range. Within 1.5 eV of the Fermi level it is lowest (0.41) at +0.10 eV."]}, "run_times": {"this_property": ["Our DFT code, r²SCAN single point with density of states, 2 runs (13 atoms, 8×8×8 k-mesh, 15×15×15 k-mesh for the density of states, spin-polarised): 98 s to 1.8 min each on 16 vCPUs (AMD EPYC).", "Of these, the runs added for the analysis of the shells (methods run: r²SCAN) used 26 vCPU-minutes.", "Of these, the runs added for the analysis of the Fermi level (methods run: r²SCAN) used 29 vCPU-minutes.", "A calculation may also rest on runs that weren't added for it."]}}